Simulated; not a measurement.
{"formula": "Mg2VO3(PO4)", "space_group": "Cm", "property": "lattice thermal conductivity", "of": {"temperature_K": 300}, "method": {"name": "the phonons' Boltzmann equation with three-phonon, four-phonon and isotope scattering, and wave-like tunnelling between branches, on forces from r²SCAN", "program": "The DFT code, phono3py 4.13 and FourPhonon 1.3, with our own scripts for the force constants", "known_error": "In our test of r²SCAN near 300 K on 7 crystals with such strongly damped phonons, it was typically a factor of 1.4 from the measured value, and mostly too low."}, "notes": ["The crystal is taken as perfectly ordered, and any mixing of its elements on one kind of site, as in a solid solution, would usually lower the conductivity, and greatly if their masses differ widely.", "The conductivity is a mean over directions, for the perfect lattice as it is at 0 K, whether or not that survives to this temperature.", "The force constants were fitted to the forces in 142 randomly displaced supercells, with Born charges found by perturbation theory with r²SCAN.", "The strongest bonds set the cubic forces' share, which says little of a loosely held atom.", "The carriers' medians are weighted by the heat that each mode carries, and that of the free path needn't be the product of the other two. These medians follow whichever modes still carry the heat, so more scattering can raise them.", "Branches are counted from the lowest at each wavevector.", "The phonons' mesh has 770 wavevectors, and a listed mode's share of the heat is that of all its equivalent wavevectors together. The modes nearest Γ also stand for the longer waves that the mesh misses, so their shares, and those of the lowest frequencies, depend on the mesh. The four-phonon rates are sampled at random, so the lifetime and share of a mode that is scattered mostly that way can be far off.", "Tunnelling between branches is in the conductivity, and is left out of the shares of the heat and of the medians.", "An element's sites are numbered in the order in which the structure lists them.", "Wavevectors q are in the reciprocal axes of the conventional cell.", "The remaining notes are on the crystal's structure and ground state.", "In our tests on thirteen oxides of pentavalent V, the gap in r²SCAN was from 13% narrower than the measured one to 30% wider, and more often wider."], "caution": "Some of these results are doubtful; see the notes after them.", "structure": {"cell": {"a": 6.391, "b": 8.445, "c": 4.736, "beta": 103.15}, "sites": [["Mg", "4b", 0, 0.1893, 0], ["V", "2a", 0.2606, 0, 0.5975], ["P", "2a", 0.7276, 0, 0.4051], ["O", "2a", 0.1166, 0, 0.2489], ["O", "2a", 0.5243, 0, 0.5332], ["O", "2a", 0.9124, 0, 0.6813], ["O", "4b", 0.227, 0.3504, 0.2229], ["O", "4b", 0.2613, 0.169, 0.7904]], "relaxed_in": "r²SCAN", "starting_structure": "a calculated one from the Open Quantum Materials Database"}, "values": {"conductivity_W_per_m_K": 2.9, "conductivity_by_axis_W_per_m_K": {"a": 2.7, "b": 2.7, "c": 3.1}, "isotopically_pure_conductivity_W_per_m_K": 2.9, "conductivity_in_100_nm_grains_W_per_m_K": 2.4, "conductivity_by_axis_within_one_100_nm_grain_W_per_m_K": {"a": 2.4, "b": 2.2, "c": 2.5}, "frequency_below_which_heat_is_carried_in_100_nm_grains_cm-1": {"50%": 87, "90%": 307}, "percent_of_heat_by_the_lowest_three_branches_in_100_nm_grains": 71, "lattice_thermal_diffusivity_mm2_per_s": 1.1, "isochoric_heat_capacity_MJ_per_m3_K": 2.49, "heat_carriers": {"median_free_path_nm": 14, "median_speed_km_per_s": 3.8, "median_lifetime_ps": 3.1, "percent_of_heat_capacity_that_carries_half_the_heat": 0.64}, "frequency_below_which_heat_is_carried_cm-1": {"50%": 79, "90%": 266}, "percent_of_heat_by_frequency_cm-1": {"0 to 50": 21, "50 to 100": 44, "100 to 150": 13, "150 to 200": 7, "200 to 250": 3, "250 to 300": 3, "300 to 350": 3, "350 to 400": 1, "over 400": 5}, "percent_of_heat_by_branch": {"1": 22, "2": 28, "3": 27, "4": 4, "5": 2, "6": 3, "7 to 33": 15}, "modes_that_carry_the_most_heat": [{"branch": 3, "at": "q = (0, 0, 1/11)", "equivalent_wavevectors": 2, "frequency_cm-1": 51, "speed_km_per_s": 7.7, "lifetime_ps": 18, "percent_of_heat": 6.0}, {"branch": 3, "at": "q = (0, 1/5, 0)", "equivalent_wavevectors": 2, "frequency_cm-1": 57, "speed_km_per_s": 6.8, "lifetime_ps": 9.5, "percent_of_heat": 3.3}, {"branch": 2, "at": "q = (0, 0, 1/11)", "equivalent_wavevectors": 2, "frequency_cm-1": 31, "speed_km_per_s": 4.7, "lifetime_ps": 24, "percent_of_heat": 3.0}, {"branch": 2, "at": "q = (0, 1/5, 0)", "equivalent_wavevectors": 2, "frequency_cm-1": 40, "speed_km_per_s": 5.0, "lifetime_ps": 15, "percent_of_heat": 2.9}, {"branch": 3, "at": "q = (1/7, 0, 0)", "equivalent_wavevectors": 2, "frequency_cm-1": 59, "speed_km_per_s": 7.5, "lifetime_ps": 7.1, "percent_of_heat": 2.8}, {"branch": 3, "at": "q = (0, 1/5, 1/11)", "equivalent_wavevectors": 4, "frequency_cm-1": 82, "speed_km_per_s": 7.3, "lifetime_ps": 4.1, "percent_of_heat": 2.5}, {"branch": 1, "at": "q = (0, 1/5, 1/11)", "equivalent_wavevectors": 4, "frequency_cm-1": 37, "speed_km_per_s": 3.6, "lifetime_ps": 14, "percent_of_heat": 2.2}, {"branch": 3, "at": "q = (1/7, 1/5, −1/11)", "equivalent_wavevectors": 4, "frequency_cm-1": 85, "speed_km_per_s": 6.9, "lifetime_ps": 3.1, "percent_of_heat": 1.6}], "heat_capacity_weighted_anharmonic_linewidth_percent_of_frequency": 4.3, "cubic_forces_at_classical_thermal_displacements_percent_of_harmonic": 13, "four_phonon_percent_of_heat_carrying_phonons_scattering": 15, "tunnelling_percent_of_conductivity": 19}, "ground_state": {"method": "r²SCAN", "program": "dft", "energy_above_hull_meV_per_atom": 8, "magnetic_order": "none"}, "notes_on_the_results": {"notes": ["The conductivity would be 17% higher without four-phonon scattering, and unchanged in the relaxation-time approximation.", "Our own correction for the longest sound waves, which phono3py's mesh samples poorly, gives 13% of the conductivity.", "The grains' walls are taken to scatter every phonon. The conductivity in grains includes 0.55 W/(m K) of tunnelling, which was calculated again with the walls' scattering added to the modes' widths. The values by axis within one grain include tunnelling.", "Tunnelling isn't calculated again for the mean values without four-phonon scattering and with one isotope of each element, but is held at 0.55 W/(m K).", "By the fitted force constants, the lowest optical mode at Γ is 112 cm⁻¹, with 86% of its kinetic energy on O (48% on O2 and 21% on O4) and 13% on Mg; and the lowest mode of the waves that double the cell, at q = (1/2, 1/2, 1/2), is 69 cm⁻¹, with 70% of its kinetic energy on O (34% on O2 and 17% on O4) and 15% on V. A mode can be low because its atoms are heavy, so these shares needn't show which atom is held most loosely.", "At 300 K its phonons are strongly damped. Heat then also shifts their frequencies, which is left out, and can change the value by a third or more.", "A separate calculation of its harmonic spectrum, by frozen waves, found no imaginary mode at its own wavevectors."]}, "run_times": {"this_property": ["Drawing of randomly displaced supercells: 2 s on 4 vCPUs (AMD EPYC).", "r²SCAN single point, 46 runs: from 5 s (55 atoms, 2×2×2 k-mesh) to 10 s (55 atoms, 9 k-points) on 16 vCPUs (AMD EPYC), summing to 6.0 min.", "r²SCAN single point, 100 runs: from 7 s (44 atoms, 4 k-points) to 24 s (44 atoms, 12 k-points) on 4 vCPUs (AMD EPYC), summing to 24 min.", "r²SCAN DFPT permittivity and Born charges with their ground state (11 atoms, 80 k-points, further k-points of its own for the field's response): 11 s on 16 vCPUs (AMD EPYC).", "phono3py and FourPhonon, phonon Boltzmann transport with three-phonon scattering and randomly sampled four-phonon processes, after a fit of force constants to given forces (11 atoms, 770 three-phonon q-points): 8.1 min on 16 vCPUs (AMD EPYC).", "Together these used 5.4 vCPU-hours."]}}